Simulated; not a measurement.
{"formula": "NiPt", "space_group": "P2/m", "property": "altermagnetism and spin splitting", "method": {"name": "r²SCAN", "program": "dft", "known_error": "Its classing of a given order agreed with a second analysis for all 137 antiferromagnets in our tests, so it is as sure as the calculated order and structure."}, "notes": ["The values leave out spin–orbit coupling.", "The remaining notes are on the crystal's structure and ground state.", "r²SCAN can give a metal moments that are too large, or that the real one lacks, and can choose the wrong order."], "caution": "The crystal's structure or ground state is in some doubt; see the notes after the results.", "structure": {"cell": {"a": 4.618, "b": 5.378, "c": 6.446, "beta": 90.69}, "sites": [["Ni", "1a", 0, 0, 0], ["Ni", "1b", 0, 0.5, 0], ["Ni", "2j", 0.5, 0.2332, 0], ["Ni", "2m", 0.3307, 0, 0.6777], ["Pt", "2n", 0.3316, 0.5, 0.6865], ["Pt", "4o", 0.1705, 0.2446, 0.3189]], "relaxed_in": "r²SCAN", "starting_structure": "a calculated one from the Alexandria database"}, "values": {"is_altermagnet": false, "largest_spin_moment_within_a_sphere_μB": 1.12}, "measured": ["Measured on Ni0.5Pt0.5 (alloy, Fm-3m): ordered moment 0.28 μB (for Ni, magnetic diffuse neutron scattering)."], "ground_state": {"method": "r²SCAN", "program": "dft", "energy_above_hull_meV_per_atom": 30, "magnetic_order": "antiferromagnetic"}, "notes_on_the_results": {"notes": ["In the calculated order, spins are parallel out to 2.72 Å, and opposed in all of the Ni4–Ni4 pairs at 2.79 Å and in none of the Ni3–Ni3 pairs at 2.87 Å. An element's sites are numbered as they come in the structure. The real crystal's pattern can be another.", "It isn't an altermagnet, since a translation takes one spin's atoms to the other's, which makes the two spins' bands the same at every k-point. None of the orders that were searched is one.", "The remaining notes are on the crystal's structure and ground state.", "The crystal lies 30 meV per atom above another structure of this formula, one from the Materials Project in space group P4/mmm."]}}